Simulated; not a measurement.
{"material": "amorphous Hf₀.₇B₀.₃O₁.₅₉N₀.₁₈ on GaN", "family": "amorphous insulators on GaN and silicon carbide", "design": {"channel": "GaN", "host": "Hf", "guest": "B", "share": 0.3, "nitrogen": 0.1}, "what": "one periodic stack of amorphous Hf₀.₇B₀.₃O₁.₅₉N₀.₁₈ and GaN(0001), with two interfaces", "formula": "Ga120Hf28B12H18N128O71", "method": "Quenched from the melt with the learned potential PET-MAD, and partly relaxed in r²SCAN with the channel's inner planes held. The barriers use this stack's line-up, HSE06 edges for the channel, and dielectric-dependent PBE0 edges for the vibrating glass. The channel is two mirrored halves, whose backs are capped with hydrogen and face each other across a gap.", "check_against_measurements": {"summary": "Barriers for holes were compared with 18 photoemission values from three groups, mostly of simple oxides on GaN. A change of insulator within one group's values was 0.63 eV off, against 1.03 eV for predicting no change, but among the metal oxides alone it was hardly better than predicting no change. Barriers for electrons failed the same check (1.6 eV off, no better than no change), and oxynitrides, the interface's own dipole and the other properties are unchecked.", "properties": {"barrier for holes": {"bar": "missed, with an error in a change of 0.63 eV, where 0.5 was allowed and predicting no change gives 1.03", "least_change_taken_as_resolved": "0.65 eV"}}, "failed": {"barrier for electrons": "an error in a change of 1.63 eV, against a bar of 0.50 and 1.60 for predicting no change"}}, "known_limit": "Against 12 measured cases on GaN and SiC, ten of this method's conduction edges were within about 0.8 eV, as often high as low. MgO's was about 3 eV too low, and that of an oxide of Al and Ti 1.5 eV too high. So a change in the barrier for electrons between insulators was no better than predicting none.", "caveats": ["By our own rule, a cell is partly crystallised if its cations' strongest Bragg peak is over half a perfect crystal's. Glassy ones have 0.15 to 0.4 of it, and some lie between.", "The hybrid's gaps of these glasses can miss those of real films by about 2 eV either way. Silica's is 9.9 eV against a measured 8.9 (Afanas'ev and Stesmans, 2000), and MgO's barriers on GaN are 2.3 eV for holes and 0.1 for electrons, against a measured 1.2 and 2.8 (Supardan and colleagues, 2019)."], "against_photoemission": "This very pair wasn't compared. In the check's HfO₂ on GaN, the barrier for holes is 0.31 eV above the median of 2 series of measurements (whose values span 1.3 eV). Nitrogen moves the valence edge, and this design may miss by another amount.", "quench_ps": 13.8, "partly_crystallised": false, "strongest_bragg_peak_of_the_cations": 0.206, "barriers_ev": {"electrons": 1.92, "holes": 0.633}, "r2scan_gap_at_one_k_point_ev": 1.852, "largest_force_left_ev_angstrom": 0.128, "structure_from_learned_potential": {"lattice_angstrom": [[9.567, 5.524, 0.0], [-9.567, 5.524, 0.0], [0.0, 0.0, 45.003]], "sites_fractional": [["Ga", 0.9986, 0.4948, 0.6244], ["Ga", 0.166, 0.836, 0.6246], ["Ga", 0.0089, 0.0022, 0.6221], ["Ga", 0.1653, 0.3288, 0.6211], ["Ga", 0.3369, 0.6655, 0.6166], ["Ga", 0.3465, 0.1765, 0.6256], ["Ga", 0.4999, 0.5056, 0.6246], ["Ga", 0.675, 0.8315, 0.6253], ["Ga", 0.505, 0.9886, 0.6252], ["Ga", 0.6707, 0.3332, 0.6234], ["Ga", 0.8298, 0.6639, 0.6221], ["Ga", 0.8355, 0.1672, 0.6249], ["N", 0.1679, 0.6671, 0.6107], ["N", 0.3392, 0.0021, 0.612], ["N", 0.1769, 0.1677, 0.6084], ["N", 0.3294, 0.4958, 0.6078], ["N", 0.5074, 0.8269, 0.6077], ["N", 0.508, 0.3415, 0.6098], ["N", 0.6645, 0.6666, 0.6086], ["N", 0.8381, 0.0015, 0.6105], ["N", 0.6655, 0.1625, 0.6095], ["N", 0.8348, 0.499, 0.6084], ["N", 0.0003, 0.833, 0.6084], ["N", 0.0007, 0.3313, 0.6086], ["Ga", 0.1649, 0.6665, 0.5657], ["Ga", 0.3345, 0.0009, 0.5672], ["Ga", 0.1685, 0.1665, 0.5654], ["Ga", 0.3332, 0.4983, 0.5645], ["Ga", 0.5027, 0.8343, 0.5647], ["Ga", 0.5013, 0.3345, 0.5662], ["Ga", 0.666, 0.667, 0.5657], ["Ga", 0.8337, 0.0005, 0.5663], ["Ga", 0.6666, 0.1662, 0.5663], ["Ga", 0.8329, 0.4996, 0.5656], ["Ga", 0.9999, 0.8333, 0.5655], ["Ga", 0.9994, 0.3329, 0.5656], ["N", 0.0, 0.5, 0.5515], ["N", 0.1667, 0.8333, 0.5515], ["N", 0.0, 0.0, 0.5515], ["N", 0.1667, 0.3333, 0.5515], ["N", 0.3333, 0.6667, 0.5515], ["N", 0.3333, 0.1667, 0.5515], ["N", 0.5, 0.5, 0.5515], ["N", 0.6667, 0.8333, 0.5515], ["N", 0.5, 0.0, 0.5515], ["N", 0.6667, 0.3333, 0.5515], ["N", 0.8333, 0.6667, 0.5515], ["N", 0.8333, 0.1667, 0.5515], ["Ga", 0.0, 0.5, 0.508], ["Ga", 0.1667, 0.8333, 0.508], ["Ga", 0.0, 0.0, 0.508], ["Ga", 0.1667, 0.3333, 0.508], ["Ga", 0.3333, 0.6667, 0.508], ["Ga", 0.3333, 0.1667, 0.508], ["Ga", 0.5, 0.5, 0.508], ["Ga", 0.6667, 0.8333, 0.508], ["Ga", 0.5, 0.0, 0.508], ["Ga", 0.6667, 0.3333, 0.508], ["Ga", 0.8333, 0.6667, 0.508], ["Ga", 0.8333, 0.1667, 0.508], ["N", 0.1667, 0.6667, 0.4938], ["N", 0.3333, 1.0, 0.4938], ["N", 0.1667, 0.1667, 0.4938], ["N", 0.3333, 0.5, 0.4938], ["N", 0.5, 0.8333, 0.4938], ["N", 0.5, 0.3333, 0.4938], ["N", 0.6667, 0.6667, 0.4938], ["N", 0.8333, 1.0, 0.4938], ["N", 0.6667, 0.1667, 0.4938], ["N", 0.8333, 0.5, 0.4938], ["N", 0.0, 0.8333, 0.4938], ["N", 1.0, 0.3333, 0.4938], ["Ga", 0.1667, 0.6667, 0.4503], ["Ga", 0.3333, 1.0, 0.4503], ["Ga", 0.1667, 0.1667, 0.4503], ["Ga", 0.3333, 0.5, 0.4503], ["Ga", 0.5, 0.8333, 0.4503], ["Ga", 0.5, 0.3333, 0.4503], ["Ga", 0.6667, 0.6667, 0.4503], ["Ga", 0.8333, 1.0, 0.4503], ["Ga", 0.6667, 0.1667, 0.4503], ["Ga", 0.8333, 0.5, 0.4503], ["Ga", 0.0, 0.8333, 0.4503], ["Ga", 1.0, 0.3333, 0.4503], ["N", 0.0, 0.5, 0.4361], ["N", 0.1667, 0.8333, 0.4361], ["N", 0.0, 0.0, 0.4361], ["N", 0.1667, 0.3333, 0.4361], ["N", 0.3333, 0.6667, 0.4361], ["N", 0.3333, 0.1667, 0.4361], ["N", 0.5, 0.5, 0.4361], ["N", 0.6667, 0.8333, 0.4361], ["N", 0.5, 0.0, 0.4361], ["N", 0.6667, 0.3333, 0.4361], ["N", 0.8333, 0.6667, 0.4361], ["N", 0.8333, 0.1667, 0.4361], ["Ga", 0.0, 0.5, 0.3926], ["Ga", 0.1667, 0.8333, 0.3926], ["Ga", 0.0, 0.0, 0.3926], ["Ga", 0.1667, 0.3333, 0.3926], ["Ga", 0.3333, 0.6667, 0.3926], ["Ga", 0.3333, 0.1667, 0.3926], ["Ga", 0.5, 0.5, 0.3926], ["Ga", 0.6667, 0.8333, 0.3926], ["Ga", 0.5, 0.0, 0.3926], ["Ga", 0.6667, 0.3333, 0.3926], ["Ga", 0.8333, 0.6667, 0.3926], ["Ga", 0.8333, 0.1667, 0.3926], ["N", 0.1667, 0.6667, 0.3784], ["N", 0.3333, 1.0, 0.3784], ["N", 0.1667, 0.1667, 0.3784], ["N", 0.3333, 0.5, 0.3784], ["N", 0.5, 0.8333, 0.3784], ["N", 0.5, 0.3333, 0.3784], ["N", 0.6667, 0.6667, 0.3784], ["N", 0.8333, 1.0, 0.3784], ["N", 0.6667, 0.1667, 0.3784], ["N", 0.8333, 0.5, 0.3784], ["N", 0.0, 0.8333, 0.3784], ["N", 1.0, 0.3333, 0.3784], ["H", 0.3333, 1.0, 0.3557], ["H", 0.1667, 0.1667, 0.3557], ["H", 0.3333, 0.5, 0.3557], ["H", 0.5, 0.8333, 0.3557], ["H", 0.6667, 0.6667, 0.3557], ["H", 0.6667, 0.1667, 0.3557], ["H", 0.8333, 0.5, 0.3557], ["H", 0.0, 0.8333, 0.3557], ["H", 1.0, 0.3333, 0.3557], ["Ga", 0.9934, 0.5023, 0.0], ["Ga", 0.1644, 0.8365, 0.0005], ["Ga", 0.9964, 0.002, 0.9993], ["Ga", 0.1589, 0.3341, 0.0013], ["Ga", 0.3251, 0.6671, 0.9998], ["Ga", 0.3317, 0.1736, 0.0017], ["Ga", 0.4899, 0.5044, 0.0006], ["Ga", 0.6612, 0.8353, 0.9996], ["Ga", 0.4953, 0.0009, 0.0001], ["Ga", 0.666, 0.332, 0.0018], ["Ga", 0.8183, 0.6581, 0.9978], ["Ga", 0.8267, 0.1643, 0.0024], ["N", 0.1617, 0.6689, 0.0144], ["N", 0.3303, 0.0038, 0.0144], ["N", 0.1635, 0.169, 0.0148], ["N", 0.3239, 0.5022, 0.015], ["N", 0.4925, 0.8333, 0.014], ["N", 0.5006, 0.3397, 0.0144], ["N", 0.6598, 0.6685, 0.014], ["N", 0.8286, 0.9979, 0.0148], ["N", 0.6599, 0.1639, 0.0153], ["N", 0.8274, 0.501, 0.0147], ["N", 0.9911, 0.8291, 0.0116], ["N", 0.9918, 0.335, 0.0148], ["Ga", 0.1665, 0.6668, 0.0577], ["Ga", 0.3334, 0.0004, 0.0578], ["Ga", 0.1662, 0.1669, 0.0579], ["Ga", 0.3324, 0.5006, 0.058], ["Ga", 0.4991, 0.8331, 0.0575], ["Ga", 0.5005, 0.3346, 0.0578], ["Ga", 0.6662, 0.6671, 0.0573], ["Ga", 0.8327, 0.9992, 0.0578], ["Ga", 0.6656, 0.166, 0.0584], ["Ga", 0.833, 0.5008, 0.0578], ["Ga", 0.9983, 0.8324, 0.0566], ["Ga", 0.9992, 0.3341, 0.058], ["N", 0.0, 0.5, 0.0719], ["N", 0.1667, 0.8333, 0.0719], ["N", 0.0, 0.0, 0.0719], ["N", 0.1667, 0.3333, 0.0719], ["N", 0.3333, 0.6667, 0.0719], ["N", 0.3333, 0.1667, 0.0719], ["N", 0.5, 0.5, 0.0719], ["N", 0.6667, 0.8333, 0.0719], ["N", 0.5, 0.0, 0.0719], ["N", 0.6667, 0.3333, 0.0719], ["N", 0.8333, 0.6667, 0.0719], ["N", 0.8333, 0.1667, 0.0719], ["Ga", 0.0, 0.5, 0.1154], ["Ga", 0.1667, 0.8333, 0.1154], ["Ga", 0.0, 0.0, 0.1154], ["Ga", 0.1667, 0.3333, 0.1154], ["Ga", 0.3333, 0.6667, 0.1154], ["Ga", 0.3333, 0.1667, 0.1154], ["Ga", 0.5, 0.5, 0.1154], ["Ga", 0.6667, 0.8333, 0.1154], ["Ga", 0.5, 0.0, 0.1154], ["Ga", 0.6667, 0.3333, 0.1154], ["Ga", 0.8333, 0.6667, 0.1154], ["Ga", 0.8333, 0.1667, 0.1154], ["N", 0.1667, 0.6667, 0.1296], ["N", 0.3333, 1.0, 0.1296], ["N", 0.1667, 0.1667, 0.1296], ["N", 0.3333, 0.5, 0.1296], ["N", 0.5, 0.8333, 0.1296], ["N", 0.5, 0.3333, 0.1296], ["N", 0.6667, 0.6667, 0.1296], ["N", 0.8333, 1.0, 0.1296], ["N", 0.6667, 0.1667, 0.1296], ["N", 0.8333, 0.5, 0.1296], ["N", 0.0, 0.8333, 0.1296], ["N", 1.0, 0.3333, 0.1296], ["Ga", 0.1667, 0.6667, 0.1731], ["Ga", 0.3333, 1.0, 0.1731], ["Ga", 0.1667, 0.1667, 0.1731], ["Ga", 0.3333, 0.5, 0.1731], ["Ga", 0.5, 0.8333, 0.1731], ["Ga", 0.5, 0.3333, 0.1731], ["Ga", 0.6667, 0.6667, 0.1731], ["Ga", 0.8333, 1.0, 0.1731], ["Ga", 0.6667, 0.1667, 0.1731], ["Ga", 0.8333, 0.5, 0.1731], ["Ga", 0.0, 0.8333, 0.1731], ["Ga", 1.0, 0.3333, 0.1731], ["N", 0.0, 0.5, 0.1874], ["N", 0.1667, 0.8333, 0.1874], ["N", 0.0, 0.0, 0.1874], ["N", 0.1667, 0.3333, 0.1874], ["N", 0.3333, 0.6667, 0.1874], ["N", 0.3333, 0.1667, 0.1874], ["N", 0.5, 0.5, 0.1874], ["N", 0.6667, 0.8333, 0.1874], ["N", 0.5, 0.0, 0.1874], ["N", 0.6667, 0.3333, 0.1874], ["N", 0.8333, 0.6667, 0.1874], ["N", 0.8333, 0.1667, 0.1874], ["Ga", 0.0, 0.5, 0.2308], ["Ga", 0.1667, 0.8333, 0.2308], ["Ga", 0.0, 0.0, 0.2308], ["Ga", 0.1667, 0.3333, 0.2308], ["Ga", 0.3333, 0.6667, 0.2308], ["Ga", 0.3333, 0.1667, 0.2308], ["Ga", 0.5, 0.5, 0.2308], ["Ga", 0.6667, 0.8333, 0.2308], ["Ga", 0.5, 0.0, 0.2308], ["Ga", 0.6667, 0.3333, 0.2308], ["Ga", 0.8333, 0.6667, 0.2308], ["Ga", 0.8333, 0.1667, 0.2308], ["N", 0.1667, 0.6667, 0.2451], ["N", 0.3333, 1.0, 0.2451], ["N", 0.1667, 0.1667, 0.2451], ["N", 0.3333, 0.5, 0.2451], ["N", 0.5, 0.8333, 0.2451], ["N", 0.5, 0.3333, 0.2451], ["N", 0.6667, 0.6667, 0.2451], ["N", 0.8333, 1.0, 0.2451], ["N", 0.6667, 0.1667, 0.2451], ["N", 0.8333, 0.5, 0.2451], ["N", 0.0, 0.8333, 0.2451], ["N", 1.0, 0.3333, 0.2451], ["H", 0.3333, 1.0, 0.2677], ["H", 0.1667, 0.1667, 0.2677], ["H", 0.3333, 0.5, 0.2677], ["H", 0.5, 0.8333, 0.2677], ["H", 0.6667, 0.6667, 0.2677], ["H", 0.6667, 0.1667, 0.2677], ["H", 0.8333, 0.5, 0.2677], ["H", 0.0, 0.8333, 0.2677], ["H", 1.0, 0.3333, 0.2677], ["N", 0.8346, 0.1927, 0.6674], ["Hf", 0.354, 0.3964, 0.6921], ["Hf", 0.2415, 0.2254, 0.8842], ["O", 0.5842, 0.4956, 0.8033], ["O", 0.2162, 0.684, 0.8428], ["O", 0.0639, 0.4993, 0.7584], ["O", 0.1181, 0.4259, 0.8533], ["O", 0.207, 0.108, 0.805], ["O", 0.6792, 0.6713, 0.8512], ["O", 0.3125, 0.4801, 0.7266], ["N", 0.9078, 0.8524, 0.7857], ["Hf", 0.8029, 0.6734, 0.8132], ["O", 0.406, 0.3019, 0.7709], ["Hf", 0.7237, 0.8597, 0.7642], ["O", 0.9262, 0.0308, 0.8991], ["O", 0.759, 0.7309, 0.9104], ["O", 0.5278, 0.8397, 0.7602], ["O", 0.848, 0.5412, 0.7218], ["O", 0.3916, 0.4383, 0.8546], ["Hf", 0.5371, 0.3788, 0.9401], ["B", 0.833, 0.3236, 0.668], ["O", 0.4163, 0.0268, 0.7748], ["O", 0.5001, 0.0036, 0.9573], ["O", 0.8941, 0.8246, 0.7039], ["B", 0.467, 0.975, 0.8881], ["Hf", 0.609, 0.1626, 0.7853], ["O", 0.6891, 0.6824, 0.7462], ["Hf", 0.0551, 0.5729, 0.8661], ["O", 0.3719, 0.19, 0.8567], ["Hf", 0.967, 0.2377, 0.87], ["O", 0.4453, 0.4793, 0.9608], ["O", 0.2591, 0.3923, 0.8039], ["O", 0.846, 0.2271, 0.9067], ["Hf", 0.7175, 0.0109, 0.6894], ["O", 0.8652, 0.0692, 0.7888], ["N", 0.5312, 0.9281, 0.6634], ["B", 0.123, 0.1706, 0.6757], ["Hf", 0.6763, 0.1722, 0.9319], ["O", 0.6342, 0.8362, 0.9593], ["N", 0.8139, 0.667, 0.663], ["O", 0.477, 0.0425, 0.8619], ["O", 0.3495, 0.1169, 0.7228], ["O", 0.5213, 0.4045, 0.7141], ["O", 0.6429, 0.3076, 0.7512], ["B", 0.4802, 0.9904, 0.6832], ["O", 0.6932, 0.311, 0.6665], ["O", 0.8514, 0.0698, 0.8394], ["O", 0.6364, 0.4666, 0.9032], ["O", 0.9541, 0.7756, 0.9373], ["Hf", 0.8667, 0.4369, 0.7578], ["O", 0.0044, 0.0398, 0.9602], ["B", 0.8411, 0.4165, 0.8306], ["O", 0.5053, 0.187, 0.9162], ["Hf", 0.5186, 0.2305, 0.6976], ["Hf", 0.4884, 0.8183, 0.9343], ["O", 0.7464, 0.8532, 0.6671], ["O", 0.5739, 0.0714, 0.7066], ["O", 0.3125, 0.6681, 0.9571], ["Hf", 0.2997, 0.5636, 0.8322], ["O", 0.1795, 0.0347, 0.9048], ["O", 0.5191, 0.2049, 0.8211], ["Hf", 0.6059, 0.4725, 0.7577], ["Hf", 0.9597, 0.6349, 0.6846], ["Hf", 0.9611, 0.8715, 0.8939], ["O", 0.956, 0.8616, 0.8476], ["O", 0.0278, 0.7104, 0.8915], ["O", 0.0911, 0.7656, 0.7184], ["O", 0.9864, 0.5415, 0.9608], ["N", 0.828, 0.5822, 0.776], ["N", 0.3248, 0.6371, 0.7879], ["O", 0.206, 0.8591, 0.9592], ["O", 0.0629, 0.0389, 0.663], ["O", 0.3829, 0.3837, 0.911], ["O", 0.8867, 0.5591, 0.8356], ["O", 0.7931, 0.3495, 0.8042], ["Hf", 0.9274, 0.7559, 0.745], ["O", 0.6692, 0.3186, 0.9601], ["B", 0.8103, 0.6991, 0.9358], ["O", 0.1204, 0.8142, 0.6644], ["O", 0.8112, 0.2165, 0.7598], ["B", 0.8147, 0.7799, 0.6779], ["B", 0.7812, 0.0624, 0.8145], ["O", 0.3716, 0.0136, 0.6784], ["Hf", 0.2649, 0.4734, 0.9293], ["N", 0.1219, 0.2987, 0.9042], ["B", 0.6078, 0.7266, 0.8355], ["Hf", 0.3229, 0.0325, 0.9334], ["Hf", 0.0068, 0.015, 0.818], ["B", 0.4232, 0.7449, 0.7742], ["O", 0.4505, 0.6483, 0.9098], ["O", 0.1656, 0.2993, 0.6624], ["O", 0.3566, 0.189, 0.9606], ["Hf", 0.5492, 0.5659, 0.886], ["O", 0.4558, 0.5369, 0.6621], ["O", 0.7772, 0.9809, 0.7293], ["O", 0.0441, 0.2413, 0.7596], ["O", 0.1056, 0.9618, 0.744], ["O", 0.5855, 0.9871, 0.9024], ["Hf", 0.0947, 0.6844, 0.9329], ["B", 0.9098, 0.1818, 0.7662], ["Hf", 0.2042, 0.4429, 0.7629], ["O", 0.347, 0.8908, 0.9047], ["O", 0.1053, 0.1723, 0.8512], ["Hf", 0.9731, 0.1649, 0.9354], ["O", 0.1484, 0.564, 0.9076], ["N", 0.952, 0.4626, 0.6654], ["Hf", 0.1699, 0.9659, 0.6994], ["O", 0.8108, 0.1569, 0.9613], ["O", 0.8706, 0.359, 0.8548], ["O", 0.1325, 0.343, 0.9609], ["O", 0.4909, 0.7114, 0.8481], ["O", 0.3987, 0.2507, 0.6655], ["B", 0.4564, 0.1398, 0.8475], ["O", 0.6642, 0.7794, 0.8086], ["Hf", 0.3908, 0.3233, 0.8167], ["O", 0.6552, 0.0417, 0.8098], ["O", 0.1745, 0.1786, 0.7031], ["O", 0.7373, 0.6059, 0.9581], ["Hf", 0.2851, 0.0886, 0.7648]]}, "structure_after_r2scan": {"lattice_angstrom": [[9.567, 5.524, 0.0], [-9.567, 5.524, 0.0], [0.0, 0.0, 45.003]], "sites_fractional": [["Ga", 0.0018, 0.4936, 0.624], ["Ga", 0.168, 0.8345, 0.6244], ["Ga", 0.0115, 0.0013, 0.6223], ["Ga", 0.168, 0.3271, 0.6216], ["Ga", 0.3396, 0.6644, 0.6173], ["Ga", 0.3491, 0.1745, 0.6257], ["Ga", 0.5023, 0.5041, 0.6247], ["Ga", 0.6761, 0.8306, 0.626], ["Ga", 0.5083, 0.987, 0.6253], ["Ga", 0.6739, 0.3321, 0.6237], ["Ga", 0.8315, 0.6619, 0.6225], ["Ga", 0.8383, 0.1656, 0.6247], ["N", 0.1704, 0.6659, 0.6105], ["N", 0.342, 0.0004, 0.6119], ["N", 0.1795, 0.1666, 0.6083], ["N", 0.3316, 0.4946, 0.608], ["N", 0.5088, 0.8255, 0.6074], ["N", 0.5108, 0.3402, 0.61], ["N", 0.6667, 0.6662, 0.6088], ["N", 0.8401, 1.0, 0.6106], ["N", 0.6682, 0.1617, 0.6096], ["N", 0.8371, 0.4976, 0.6084], ["N", 0.0021, 0.8321, 0.6084], ["N", 0.0036, 0.3296, 0.6085], ["Ga", 0.1655, 0.6665, 0.5658], ["Ga", 0.3348, 0.0009, 0.5673], ["Ga", 0.1687, 0.1664, 0.5655], ["Ga", 0.3332, 0.4982, 0.5648], ["Ga", 0.5027, 0.834, 0.5648], ["Ga", 0.5018, 0.3345, 0.5664], ["Ga", 0.6663, 0.6672, 0.566], ["Ga", 0.8338, 0.0001, 0.5666], ["Ga", 0.6668, 0.1661, 0.5664], ["Ga", 0.8329, 0.4995, 0.5657], ["Ga", 0.9998, 0.8332, 0.5657], ["Ga", 0.9998, 0.3326, 0.5657], ["N", 0.0, 0.5, 0.5515], ["N", 0.1667, 0.8333, 0.5515], ["N", 0.0, 0.0, 0.5515], ["N", 0.1667, 0.3333, 0.5515], ["N", 0.3333, 0.6667, 0.5515], ["N", 0.3333, 0.1667, 0.5515], ["N", 0.5, 0.5, 0.5515], ["N", 0.6667, 0.8333, 0.5515], ["N", 0.5, 0.0, 0.5515], ["N", 0.6667, 0.3333, 0.5515], ["N", 0.8333, 0.6667, 0.5515], ["N", 0.8333, 0.1667, 0.5515], ["Ga", 0.0, 0.5, 0.508], ["Ga", 0.1667, 0.8333, 0.508], ["Ga", 0.0, 0.0, 0.508], ["Ga", 0.1667, 0.3333, 0.508], ["Ga", 0.3333, 0.6667, 0.508], ["Ga", 0.3333, 0.1667, 0.508], ["Ga", 0.5, 0.5, 0.508], ["Ga", 0.6667, 0.8333, 0.508], ["Ga", 0.5, 0.0, 0.508], ["Ga", 0.6667, 0.3333, 0.508], ["Ga", 0.8333, 0.6667, 0.508], ["Ga", 0.8333, 0.1667, 0.508], ["N", 0.1667, 0.6667, 0.4938], ["N", 0.3333, 1.0, 0.4938], ["N", 0.1667, 0.1667, 0.4938], ["N", 0.3333, 0.5, 0.4938], ["N", 0.5, 0.8333, 0.4938], ["N", 0.5, 0.3333, 0.4938], ["N", 0.6667, 0.6667, 0.4938], ["N", 0.8333, 1.0, 0.4938], ["N", 0.6667, 0.1667, 0.4938], ["N", 0.8333, 0.5, 0.4938], ["N", 0.0, 0.8333, 0.4938], ["N", 1.0, 0.3333, 0.4938], ["Ga", 0.1667, 0.6667, 0.4503], ["Ga", 0.3333, 1.0, 0.4503], ["Ga", 0.1667, 0.1667, 0.4503], ["Ga", 0.3333, 0.5, 0.4503], ["Ga", 0.5, 0.8333, 0.4503], ["Ga", 0.5, 0.3333, 0.4503], ["Ga", 0.6667, 0.6667, 0.4503], ["Ga", 0.8333, 1.0, 0.4503], ["Ga", 0.6667, 0.1667, 0.4503], ["Ga", 0.8333, 0.5, 0.4503], ["Ga", 0.0, 0.8333, 0.4503], ["Ga", 1.0, 0.3333, 0.4503], ["N", 0.0, 0.5, 0.4361], ["N", 0.1667, 0.8333, 0.4361], ["N", 0.0, 0.0, 0.4361], ["N", 0.1667, 0.3333, 0.4361], ["N", 0.3333, 0.6667, 0.4361], ["N", 0.3333, 0.1667, 0.4361], ["N", 0.5, 0.5, 0.4361], ["N", 0.6667, 0.8333, 0.4361], ["N", 0.5, 0.0, 0.4361], ["N", 0.6667, 0.3333, 0.4361], ["N", 0.8333, 0.6667, 0.4361], ["N", 0.8333, 0.1667, 0.4361], ["Ga", 0.0, 0.5, 0.3926], ["Ga", 0.1667, 0.8333, 0.3926], ["Ga", 0.0, 0.0, 0.3926], ["Ga", 0.1667, 0.3333, 0.3926], ["Ga", 0.3333, 0.6667, 0.3926], ["Ga", 0.3333, 0.1667, 0.3926], ["Ga", 0.5, 0.5, 0.3926], ["Ga", 0.6667, 0.8333, 0.3926], ["Ga", 0.5, 0.0, 0.3926], ["Ga", 0.6667, 0.3333, 0.3926], ["Ga", 0.8333, 0.6667, 0.3926], ["Ga", 0.8333, 0.1667, 0.3926], ["N", 0.1667, 0.6667, 0.3784], ["N", 0.3333, 1.0, 0.3784], ["N", 0.1667, 0.1667, 0.3784], ["N", 0.3333, 0.5, 0.3784], ["N", 0.5, 0.8333, 0.3784], ["N", 0.5, 0.3333, 0.3784], ["N", 0.6667, 0.6667, 0.3784], ["N", 0.8333, 1.0, 0.3784], ["N", 0.6667, 0.1667, 0.3784], ["N", 0.8333, 0.5, 0.3784], ["N", 0.0, 0.8333, 0.3784], ["N", 1.0, 0.3333, 0.3784], ["H", 0.3333, 1.0, 0.3557], ["H", 0.1667, 0.1667, 0.3557], ["H", 0.3333, 0.5, 0.3557], ["H", 0.5, 0.8333, 0.3557], ["H", 0.6667, 0.6667, 0.3557], ["H", 0.6667, 0.1667, 0.3557], ["H", 0.8333, 0.5, 0.3557], ["H", 0.0, 0.8333, 0.3557], ["H", 1.0, 0.3333, 0.3557], ["Ga", 0.995, 0.5026, 0.9998], ["Ga", 0.1658, 0.8367, 0.0004], ["Ga", 0.9974, 0.002, 0.9993], ["Ga", 0.1603, 0.3343, 0.0012], ["Ga", 0.3264, 0.6673, 0.9995], ["Ga", 0.333, 0.1735, 0.0014], ["Ga", 0.4912, 0.5039, 0.0004], ["Ga", 0.6627, 0.835, 0.9996], ["Ga", 0.497, 0.0008, 0.9999], ["Ga", 0.6677, 0.3321, 0.0017], ["Ga", 0.8199, 0.6584, 0.9977], ["Ga", 0.8283, 0.1643, 0.0022], ["N", 0.1632, 0.6692, 0.0144], ["N", 0.3319, 0.004, 0.0143], ["N", 0.165, 0.1693, 0.0147], ["N", 0.3254, 0.5024, 0.0149], ["N", 0.4938, 0.8332, 0.0139], ["N", 0.5021, 0.3394, 0.0143], ["N", 0.6612, 0.6681, 0.014], ["N", 0.8297, 0.9981, 0.0148], ["N", 0.6615, 0.164, 0.0153], ["N", 0.8292, 0.5014, 0.0146], ["N", 0.9925, 0.8293, 0.0117], ["N", 0.9933, 0.3352, 0.0147], ["Ga", 0.1666, 0.6669, 0.0575], ["Ga", 0.3336, 0.0005, 0.0577], ["Ga", 0.1664, 0.167, 0.0578], ["Ga", 0.3324, 0.5007, 0.0579], ["Ga", 0.4991, 0.8331, 0.0573], ["Ga", 0.5006, 0.3346, 0.0577], ["Ga", 0.6663, 0.6671, 0.0572], ["Ga", 0.8327, 0.9992, 0.0578], ["Ga", 0.6657, 0.166, 0.0582], ["Ga", 0.8332, 0.5009, 0.0577], ["Ga", 0.9983, 0.8322, 0.0566], ["Ga", 0.9993, 0.3341, 0.0578], ["N", 0.0, 0.5, 0.0719], ["N", 0.1667, 0.8333, 0.0719], ["N", 0.0, 0.0, 0.0719], ["N", 0.1667, 0.3333, 0.0719], ["N", 0.3333, 0.6667, 0.0719], ["N", 0.3333, 0.1667, 0.0719], ["N", 0.5, 0.5, 0.0719], ["N", 0.6667, 0.8333, 0.0719], ["N", 0.5, 0.0, 0.0719], ["N", 0.6667, 0.3333, 0.0719], ["N", 0.8333, 0.6667, 0.0719], ["N", 0.8333, 0.1667, 0.0719], ["Ga", 0.0, 0.5, 0.1154], ["Ga", 0.1667, 0.8333, 0.1154], ["Ga", 0.0, 0.0, 0.1154], ["Ga", 0.1667, 0.3333, 0.1154], ["Ga", 0.3333, 0.6667, 0.1154], ["Ga", 0.3333, 0.1667, 0.1154], ["Ga", 0.5, 0.5, 0.1154], ["Ga", 0.6667, 0.8333, 0.1154], ["Ga", 0.5, 0.0, 0.1154], ["Ga", 0.6667, 0.3333, 0.1154], ["Ga", 0.8333, 0.6667, 0.1154], ["Ga", 0.8333, 0.1667, 0.1154], ["N", 0.1667, 0.6667, 0.1296], ["N", 0.3333, 1.0, 0.1296], ["N", 0.1667, 0.1667, 0.1296], ["N", 0.3333, 0.5, 0.1296], ["N", 0.5, 0.8333, 0.1296], ["N", 0.5, 0.3333, 0.1296], ["N", 0.6667, 0.6667, 0.1296], ["N", 0.8333, 1.0, 0.1296], ["N", 0.6667, 0.1667, 0.1296], ["N", 0.8333, 0.5, 0.1296], ["N", 0.0, 0.8333, 0.1296], ["N", 1.0, 0.3333, 0.1296], ["Ga", 0.1667, 0.6667, 0.1731], ["Ga", 0.3333, 1.0, 0.1731], ["Ga", 0.1667, 0.1667, 0.1731], ["Ga", 0.3333, 0.5, 0.1731], ["Ga", 0.5, 0.8333, 0.1731], ["Ga", 0.5, 0.3333, 0.1731], ["Ga", 0.6667, 0.6667, 0.1731], ["Ga", 0.8333, 1.0, 0.1731], ["Ga", 0.6667, 0.1667, 0.1731], ["Ga", 0.8333, 0.5, 0.1731], ["Ga", 0.0, 0.8333, 0.1731], ["Ga", 1.0, 0.3333, 0.1731], ["N", 0.0, 0.5, 0.1874], ["N", 0.1667, 0.8333, 0.1874], ["N", 0.0, 0.0, 0.1874], ["N", 0.1667, 0.3333, 0.1874], ["N", 0.3333, 0.6667, 0.1874], ["N", 0.3333, 0.1667, 0.1874], ["N", 0.5, 0.5, 0.1874], ["N", 0.6667, 0.8333, 0.1874], ["N", 0.5, 0.0, 0.1874], ["N", 0.6667, 0.3333, 0.1874], ["N", 0.8333, 0.6667, 0.1874], ["N", 0.8333, 0.1667, 0.1874], ["Ga", 0.0, 0.5, 0.2308], ["Ga", 0.1667, 0.8333, 0.2308], ["Ga", 0.0, 0.0, 0.2308], ["Ga", 0.1667, 0.3333, 0.2308], ["Ga", 0.3333, 0.6667, 0.2308], ["Ga", 0.3333, 0.1667, 0.2308], ["Ga", 0.5, 0.5, 0.2308], ["Ga", 0.6667, 0.8333, 0.2308], ["Ga", 0.5, 0.0, 0.2308], ["Ga", 0.6667, 0.3333, 0.2308], ["Ga", 0.8333, 0.6667, 0.2308], ["Ga", 0.8333, 0.1667, 0.2308], ["N", 0.1667, 0.6667, 0.2451], ["N", 0.3333, 1.0, 0.2451], ["N", 0.1667, 0.1667, 0.2451], ["N", 0.3333, 0.5, 0.2451], ["N", 0.5, 0.8333, 0.2451], ["N", 0.5, 0.3333, 0.2451], ["N", 0.6667, 0.6667, 0.2451], ["N", 0.8333, 1.0, 0.2451], ["N", 0.6667, 0.1667, 0.2451], ["N", 0.8333, 0.5, 0.2451], ["N", 0.0, 0.8333, 0.2451], ["N", 1.0, 0.3333, 0.2451], ["H", 0.3333, 1.0, 0.2677], ["H", 0.1667, 0.1667, 0.2677], ["H", 0.3333, 0.5, 0.2677], ["H", 0.5, 0.8333, 0.2677], ["H", 0.6667, 0.6667, 0.2677], ["H", 0.6667, 0.1667, 0.2677], ["H", 0.8333, 0.5, 0.2677], ["H", 0.0, 0.8333, 0.2677], ["H", 1.0, 0.3333, 0.2677], ["N", 0.8422, 0.1902, 0.6673], ["Hf", 0.3617, 0.3917, 0.6926], ["Hf", 0.2487, 0.2244, 0.8839], ["O", 0.592, 0.4925, 0.8029], ["O", 0.2271, 0.6841, 0.8433], ["O", 0.071, 0.4942, 0.7571], ["O", 0.1251, 0.4244, 0.8528], ["O", 0.2162, 0.1046, 0.8052], ["O", 0.6867, 0.6626, 0.851], ["O", 0.3211, 0.4743, 0.7273], ["N", 0.9198, 0.8485, 0.7859], ["Hf", 0.815, 0.6709, 0.8133], ["O", 0.4135, 0.2969, 0.7707], ["Hf", 0.7323, 0.8542, 0.7644], ["O", 0.9343, 0.0301, 0.8989], ["O", 0.7644, 0.7305, 0.9102], ["O", 0.5369, 0.8344, 0.7613], ["O", 0.8583, 0.5362, 0.7219], ["O", 0.3986, 0.4356, 0.8546], ["Hf", 0.5422, 0.3787, 0.9399], ["B", 0.84, 0.3208, 0.6679], ["O", 0.425, 0.0229, 0.7753], ["O", 0.5039, 0.003, 0.9574], ["O", 0.9081, 0.8218, 0.7037], ["B", 0.4718, 0.9725, 0.8883], ["Hf", 0.6171, 0.1575, 0.786], ["O", 0.6982, 0.6781, 0.7461], ["Hf", 0.0647, 0.5732, 0.8661], ["O", 0.3803, 0.1891, 0.8569], ["Hf", 0.9735, 0.2355, 0.8698], ["O", 0.4486, 0.4773, 0.9607], ["O", 0.271, 0.3927, 0.8038], ["O", 0.8507, 0.2236, 0.9067], ["Hf", 0.7297, 0.0088, 0.6898], ["O", 0.8694, 0.0604, 0.7899], ["N", 0.5445, 0.9261, 0.6626], ["B", 0.1305, 0.1677, 0.6758], ["Hf", 0.6814, 0.1716, 0.9318], ["O", 0.6369, 0.8347, 0.9594], ["N", 0.8194, 0.6618, 0.6633], ["O", 0.4809, 0.0387, 0.8621], ["O", 0.3567, 0.1102, 0.7229], ["O", 0.5277, 0.3971, 0.714], ["O", 0.6512, 0.3028, 0.7513], ["B", 0.4911, 0.9845, 0.6831], ["O", 0.6991, 0.3068, 0.6663], ["O", 0.857, 0.0635, 0.8404], ["O", 0.6425, 0.4668, 0.9032], ["O", 0.9586, 0.7718, 0.9372], ["Hf", 0.8739, 0.431, 0.7582], ["O", 0.0057, 0.0363, 0.9602], ["B", 0.8508, 0.4143, 0.8308], ["O", 0.5101, 0.1866, 0.9161], ["Hf", 0.5254, 0.2234, 0.6979], ["Hf", 0.4918, 0.8157, 0.9341], ["O", 0.7587, 0.8528, 0.6673], ["O", 0.5841, 0.0659, 0.7065], ["O", 0.3144, 0.6688, 0.9569], ["Hf", 0.308, 0.5625, 0.8322], ["O", 0.1862, 0.0328, 0.9046], ["O", 0.5279, 0.2025, 0.8214], ["Hf", 0.6132, 0.4675, 0.7576], ["Hf", 0.9675, 0.6317, 0.685], ["Hf", 0.9692, 0.8706, 0.8939], ["O", 0.9649, 0.8599, 0.8477], ["O", 0.0373, 0.7109, 0.8914], ["O", 0.1035, 0.7633, 0.7184], ["O", 0.9914, 0.5383, 0.9604], ["N", 0.8359, 0.5778, 0.7759], ["N", 0.3254, 0.6347, 0.7879], ["O", 0.2101, 0.8588, 0.9593], ["O", 0.0708, 0.0371, 0.6627], ["O", 0.3887, 0.3832, 0.9106], ["O", 0.9, 0.5579, 0.8353], ["O", 0.8009, 0.3472, 0.8046], ["Hf", 0.9392, 0.7518, 0.7454], ["O", 0.6718, 0.3171, 0.9603], ["B", 0.8147, 0.6978, 0.9356], ["O", 0.1257, 0.811, 0.6641], ["O", 0.8186, 0.2102, 0.7612], ["B", 0.8242, 0.7766, 0.6782], ["B", 0.785, 0.0537, 0.8157], ["O", 0.3807, 0.0057, 0.6784], ["Hf", 0.268, 0.47, 0.929], ["N", 0.1273, 0.2964, 0.904], ["B", 0.618, 0.7207, 0.8353], ["Hf", 0.3288, 0.0315, 0.9336], ["Hf", 0.0165, 0.0125, 0.8181], ["B", 0.4287, 0.741, 0.7748], ["O", 0.4541, 0.6473, 0.9096], ["O", 0.1726, 0.2968, 0.6626], ["O", 0.3599, 0.1869, 0.9606], ["Hf", 0.5552, 0.5662, 0.886], ["O", 0.4598, 0.5328, 0.6623], ["O", 0.7863, 0.977, 0.7297], ["O", 0.0518, 0.2363, 0.762], ["O", 0.115, 0.9579, 0.7443], ["O", 0.5907, 0.9863, 0.9026], ["Hf", 0.1016, 0.6832, 0.933], ["B", 0.9168, 0.1754, 0.7682], ["Hf", 0.2115, 0.4399, 0.7632], ["O", 0.3524, 0.8881, 0.905], ["O", 0.114, 0.173, 0.8508], ["Hf", 0.9769, 0.1631, 0.9353], ["O", 0.1534, 0.5614, 0.9076], ["N", 0.9575, 0.46, 0.6647], ["Hf", 0.1776, 0.9611, 0.6997], ["O", 0.8137, 0.155, 0.9613], ["O", 0.8774, 0.356, 0.8551], ["O", 0.1363, 0.3413, 0.9608], ["O", 0.5014, 0.7076, 0.8478], ["O", 0.4038, 0.2432, 0.6658], ["B", 0.4634, 0.1376, 0.8477], ["O", 0.6748, 0.7756, 0.8086], ["Hf", 0.4003, 0.3221, 0.8166], ["O", 0.66, 0.0358, 0.811], ["O", 0.1814, 0.175, 0.7033], ["O", 0.7402, 0.6058, 0.9581], ["Hf", 0.2939, 0.0844, 0.7652]]}, "definitions": "The barrier for holes is the channel's valence edge less the insulator's, and that for electrons is the insulator's conduction edge less the channel's. By our own rule, the glass's valence edge passes over one filled level for every 20 anions, which in oxides usually puts it 0.2 to 0.7 eV under the highest, and with nitrogen can put it further. Its conduction edge passes over up to as many empty levels that are spread over fewer than ten atoms.", "run_times": ["r²SCAN and HSE06 on the channel's crystal (4 atoms): 11 s on 16 vCPUs (Intel Xeon).", "melt, quench and vibrations of the glass with PET-MAD, 6 runs (110 atoms): 1,158 to 2,225 s each on 4 vCPUs (AMD EPYC, Intel Xeon).", "r²SCAN relaxation of the glass in the DFT code, 6 runs (110 atoms): 190 to 702 s each on 16 vCPUs (AMD EPYC, Intel Xeon).", "levels of the glass in the DFT code, once with HSE06 and twice with dielectric-dependent PBE0, 6 runs (110 atoms): 440 to 835 s each on 16 vCPUs (AMD EPYC, Intel Xeon).", "melt and quench of the insulator on the channel with PET-MAD, 10 runs (287 atoms): 635 to 1,714 s each on 16 vCPUs (AMD EPYC, Intel Xeon).", "r²SCAN relaxation of the stack in the DFT code, 10 runs (377 atoms): 452 to 825 s each on 16 vCPUs (AMD EPYC, Intel Xeon)."]}